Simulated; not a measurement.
{"formula": "Ca4Ta2O9", "space_group": "P2_1/c", "property": "infrared spectrum", "method": {"name": "r²SCAN, from the harmonic vibrations at Γ and the Born charges", "program": "dft", "known_error": "In our tests of r²SCAN on 200 measured infrared and Raman lines of 41 crystals, half of the frequencies were within 1.6% and nine in ten within 7%, soft ones worst, but no intensity was compared with a measurement."}, "notes": ["By symmetry, the optical modes are 42Ag + 42Bg, seen in Raman spectra alone; and 47Au + 46Bu, seen in infrared spectra alone.", "Only a few kinds of bond are examined in naming a mode's motion, so it may also stretch others.", "The lines are at their harmonic, transverse frequencies. Stability away from Γ wasn't calculated. Intensities are areas, averaged over directions and for a mole of the formula as it's written. A relative one has the largest as 100, and is null where symmetry forbids the line. Brackets give the direction of the field that is absorbed. Only the main shares of the kinetic energy are given.", "The values leave out spin–orbit coupling.", "The remaining notes are on the crystal's structure and ground state.", "In a wide-gap oxide of Ti, V, Nb, Ta, Mo or W, the gap in r²SCAN is typically 0 to 15% below the measured edge of absorption, by our tests."], "caution": "Some of these results are doubtful; see the notes after them.", "structure": {"cell": {"a": 9.807, "b": 5.519, "c": 17.046, "beta": 124.04}, "sites": [["Ca", "2a", 0, 0, 0], ["Ca", "2d", 0.5, 0, 0.5], ["Ca", "4e", 0.0463, 0.0196, 0.395], ["Ca", "4e", 0.2855, 0.5033, 0.7709], ["Ca", "4e", 0.3773, 0.0183, 0.0715], ["Ta", "4e", 0.174, 0.5079, 0.3358], ["Ta", "4e", 0.3322, 0.5105, 0.1641], ["O", "4e", 0.0458, 0.699, 0.7498], ["O", "4e", 0.1226, 0.6154, 0.4238], ["O", "4e", 0.172, 0.1702, 0.5533], ["O", "4e", 0.1979, 0.7039, 0.6293], ["O", "4e", 0.2236, 0.0923, 0.735], ["O", "4e", 0.2638, 0.2103, 0.4038], ["O", "4e", 0.378, 0.6783, 0.3987], ["O", "4e", 0.4434, 0.6183, 0.1069], ["O", "4e", 0.48, 0.2089, 0.2176]], "relaxed_in": "r²SCAN", "starting_structure": "a calculated one from the Materials Project"}, "values": {"infrared_active_lines": 93, "strongest_line_cm-1": 548, "its_intensity_km_per_mol": 1329, "total_intensity_km_per_mol": 15598, "highest_polar_longitudinal_frequency_cm-1": 817, "lines": [{"frequency_cm-1": 66, "symmetry": "Ag", "relative_intensity": null, "raman_active": true, "kinetic_energy": "Ta 62%, O 21%, Ca 17%"}, {"frequency_cm-1": 70, "symmetry": "Bg", "relative_intensity": null, "raman_active": true, "kinetic_energy": "Ta 62%, Ca 21%, O 16%"}, {"frequency_cm-1": 78, "symmetry": "Bg", "relative_intensity": null, "raman_active": true, "kinetic_energy": "Ta 52%, Ca 31%, O 17%"}, {"frequency_cm-1": 82, "symmetry": "Bu (⊥ b)", "relative_intensity": 2, "raman_active": false, "kinetic_energy": "Ta 36%, Ca 33%, O 31%"}, {"frequency_cm-1": 83, "symmetry": "Au (∥ b)", "relative_intensity": 2, "raman_active": false, "kinetic_energy": "Ta 60%, O 22%, Ca 18%"}, {"frequency_cm-1": 84, "symmetry": "Bu (⊥ b)", "relative_intensity": 21, "raman_active": false, "kinetic_energy": "Ta 41%, O 34%, Ca 25%"}, {"frequency_cm-1": 87, "symmetry": "Au (∥ b)", "relative_intensity": 0, "raman_active": false, "kinetic_energy": "Ta 45%, Ca 36%, O 19%"}, {"frequency_cm-1": 89, "symmetry": "Ag", "relative_intensity": null, "raman_active": true, "kinetic_energy": "Ta 64%, Ca 19%, O 17%"}, {"frequency_cm-1": 99, "symmetry": "Bg", "relative_intensity": null, "raman_active": true, "kinetic_energy": "Ta 53%, Ca 26%, O 21%"}, {"frequency_cm-1": 99, "symmetry": "Ag", "relative_intensity": null, "raman_active": true, "kinetic_energy": "Ta 41%, Ca 30%, O 29%"}, {"frequency_cm-1": 102, "symmetry": "Au (∥ b)", "relative_intensity": 7, "raman_active": false, "kinetic_energy": "Ta 55%, Ca 28%, O 17%"}, {"frequency_cm-1": 105, "symmetry": "Bu (⊥ b)", "relative_intensity": 2, "raman_active": false, "kinetic_energy": "Ta 55%, Ca 27%, O 18%"}, {"frequency_cm-1": 105, "symmetry": "Bg", "relative_intensity": null, "raman_active": true, "kinetic_energy": "Ta 56%, O 29%, Ca 15%"}, {"frequency_cm-1": 113, "symmetry": "Ag", "relative_intensity": null, "raman_active": true, "kinetic_energy": "Ta 60%, Ca 26%"}, {"frequency_cm-1": 114, "symmetry": "Au (∥ b)", "relative_intensity": 4, "raman_active": false, "kinetic_energy": "Ta 68%, Ca 20%"}, {"frequency_cm-1": 115, "symmetry": "Bu (⊥ b)", "relative_intensity": 7, "raman_active": false, "kinetic_energy": "Ta 42%, Ca 39%, O 19%"}, {"frequency_cm-1": 117, "symmetry": "Bg", "relative_intensity": null, "raman_active": true, "kinetic_energy": "Ta 63%, O 21%, Ca 16%"}, {"frequency_cm-1": 124, "symmetry": "Ag", "relative_intensity": null, "raman_active": true, "kinetic_energy": "Ta 43%, Ca 43%"}, {"frequency_cm-1": 127, "symmetry": "Bu (⊥ b)", "relative_intensity": 9, "raman_active": false, "kinetic_energy": "Ca 69%, O 28%"}, {"frequency_cm-1": 130, "symmetry": "Au (∥ b)", "relative_intensity": 0, "raman_active": false, "kinetic_energy": "Ca 50%, O 32%, Ta 18%"}, {"frequency_cm-1": 130, "symmetry": "Bg", "relative_intensity": null, "raman_active": true, "kinetic_energy": "Ta 65%, Ca 18%, O 17%"}, {"frequency_cm-1": 133, "symmetry": "Bu (⊥ b)", "relative_intensity": 18, "raman_active": false, "kinetic_energy": "Ta 38%, Ca 34%, O 28%"}, {"frequency_cm-1": 134, "symmetry": "Ag", "relative_intensity": null, "raman_active": true, "kinetic_energy": "Ta 62%, Ca 22%, O 16%"}, {"frequency_cm-1": 136, "symmetry": "Au (∥ b)", "relative_intensity": 0, "raman_active": false, "kinetic_energy": "Ca 42%, O 32%, Ta 25%"}, {"frequency_cm-1": 145, "symmetry": "Au (∥ b)", "relative_intensity": 0, "raman_active": false, "kinetic_energy": "Ca 35%, Ta 33%, O 32%"}, {"frequency_cm-1": 145, "symmetry": "Bg", "relative_intensity": null, "raman_active": true, "kinetic_energy": "Ca 64%, O 28%"}, {"frequency_cm-1": 147, "symmetry": "Ag", "relative_intensity": null, "raman_active": true, "kinetic_energy": "O 41%, Ta 34%, Ca 25%"}, {"frequency_cm-1": 150, "symmetry": "Bu (⊥ b)", "relative_intensity": 2, "raman_active": false, "kinetic_energy": "Ca 74%, O 15%"}, {"frequency_cm-1": 151, "symmetry": "Au (∥ b)", "relative_intensity": 3, "raman_active": false, "kinetic_energy": "Ca 72%, O 24%"}, {"frequency_cm-1": 153, "symmetry": "Au (∥ b)", "relative_intensity": 2, "raman_active": false, "kinetic_energy": "Ca 63%, O 25%"}, {"frequency_cm-1": 161, "symmetry": "Bu (⊥ b)", "relative_intensity": 4, "raman_active": false, "kinetic_energy": "Ca 63%, O 19%, Ta 18%"}, {"frequency_cm-1": 166, "symmetry": "Bg", "relative_intensity": null, "raman_active": true, "kinetic_energy": "Ca 51%, O 35%"}, {"frequency_cm-1": 168, "symmetry": "Au (∥ b)", "relative_intensity": 9, "raman_active": false, "kinetic_energy": "Ca 62%, O 24%"}, {"frequency_cm-1": 168, "symmetry": "Ag", "relative_intensity": null, "raman_active": true, "kinetic_energy": "Ca 52%, O 42%"}, {"frequency_cm-1": 168, "symmetry": "Bu (⊥ b)", "relative_intensity": 4, "raman_active": false, "kinetic_energy": "Ca 51%, O 25%, Ta 24%"}, {"frequency_cm-1": 173, "symmetry": "Bg", "relative_intensity": null, "raman_active": true, "kinetic_energy": "O 43%, Ca 42%"}, {"frequency_cm-1": 179, "symmetry": "Bu (⊥ b)", "relative_intensity": 15, "raman_active": false, "kinetic_energy": "Ca 60%, O 22%, Ta 18%"}, {"frequency_cm-1": 179, "symmetry": "Ag", "relative_intensity": null, "raman_active": true, "kinetic_energy": "O 68%, Ca 27%"}, {"frequency_cm-1": 182, "symmetry": "Au (∥ b)", "relative_intensity": 4, "raman_active": false, "kinetic_energy": "O 45%, Ca 41%"}, {"frequency_cm-1": 182, "symmetry": "Bg", "relative_intensity": null, "raman_active": true, "kinetic_energy": "Ca 73%, O 20%"}, {"frequency_cm-1": 184, "symmetry": "Ag", "relative_intensity": null, "raman_active": true, "kinetic_energy": "Ca 56%, O 34%"}, {"frequency_cm-1": 188, "symmetry": "Ag", "relative_intensity": null, "raman_active": true, "kinetic_energy": "Ca 48%, O 31%, Ta 20%"}, {"frequency_cm-1": 190, "symmetry": "Bg", "relative_intensity": null, "raman_active": true, "kinetic_energy": "O 48%, Ca 33%, Ta 19%"}, {"frequency_cm-1": 190, "symmetry": "Bu (⊥ b)", "relative_intensity": 12, "raman_active": false, "kinetic_energy": "O 60%, Ca 24%, Ta 16%"}, {"frequency_cm-1": 190, "symmetry": "Au (∥ b)", "relative_intensity": 53, "raman_active": false, "kinetic_energy": "Ca 49%, O 41%"}, {"frequency_cm-1": 192, "symmetry": "Au (∥ b)", "relative_intensity": 0, "raman_active": false, "kinetic_energy": "Ca 54%, O 31%, Ta 15%"}, {"frequency_cm-1": 197, "symmetry": "Bg", "relative_intensity": null, "raman_active": true, "kinetic_energy": "Ca 70%, O 24%"}, {"frequency_cm-1": 197, "symmetry": "Au (∥ b)", "relative_intensity": 0, "raman_active": false, "kinetic_energy": "Ca 52%, O 28%, Ta 21%"}, {"frequency_cm-1": 198, "symmetry": "Ag", "relative_intensity": null, "raman_active": true, "kinetic_energy": "Ca 47%, O 36%, Ta 17%"}, {"frequency_cm-1": 200, "symmetry": "Ag", "relative_intensity": null, "raman_active": true, "kinetic_energy": "Ca 59%, O 24%, Ta 17%"}, {"frequency_cm-1": 202, "symmetry": "Bg", "relative_intensity": null, "raman_active": true, "kinetic_energy": "Ca 68%, O 22%"}, {"frequency_cm-1": 202, "symmetry": "Bu (⊥ b)", "relative_intensity": 4, "raman_active": false, "kinetic_energy": "O 56%, Ca 41%"}, {"frequency_cm-1": 205, "symmetry": "Bu (⊥ b)", "relative_intensity": 12, "raman_active": false, "kinetic_energy": "Ca 63%, O 19%, Ta 18%"}, {"frequency_cm-1": 213, "symmetry": "Au (∥ b)", "relative_intensity": 9, "raman_active": false, "kinetic_energy": "Ca 49%, O 43%"}, {"frequency_cm-1": 214, "symmetry": "Bu (⊥ b)", "relative_intensity": 86, "raman_active": false, "kinetic_energy": "O 51%, Ca 34%"}, {"frequency_cm-1": 217, "symmetry": "Bg", "relative_intensity": null, "raman_active": true, "kinetic_energy": "O 49%, Ca 26%, Ta 25%"}, {"frequency_cm-1": 218, "symmetry": "Ag", "relative_intensity": null, "raman_active": true, "kinetic_energy": "Ca 61%, O 27%"}, {"frequency_cm-1": 221, "symmetry": "Au (∥ b)", "relative_intensity": 60, "raman_active": false, "kinetic_energy": "O 53%, Ca 44%"}, {"frequency_cm-1": 223, "symmetry": "Bg", "relative_intensity": null, "raman_active": true, "kinetic_energy": "Ca 51%, O 43%"}, {"frequency_cm-1": 223, "symmetry": "Bu (⊥ b)", "relative_intensity": 27, "raman_active": false, "kinetic_energy": "Ca 62%, O 30%"}, {"frequency_cm-1": 226, "symmetry": "Bu (⊥ b)", "relative_intensity": 34, "raman_active": false, "kinetic_energy": "Ca 60%, O 34%"}, {"frequency_cm-1": 228, "symmetry": "Ag", "relative_intensity": null, "raman_active": true, "kinetic_energy": "O 54%, Ca 41%"}, {"frequency_cm-1": 235, "symmetry": "Bu (⊥ b)", "relative_intensity": 2, "raman_active": false, "kinetic_energy": "Ca 49%, O 44%"}, {"frequency_cm-1": 236, "symmetry": "Bg", "relative_intensity": null, "raman_active": true, "kinetic_energy": "O 47%, Ca 46%"}, {"frequency_cm-1": 237, "symmetry": "Au (∥ b)", "relative_intensity": 3, "raman_active": false, "kinetic_energy": "O 71%, Ca 22%"}, {"frequency_cm-1": 240, "symmetry": "Bu (⊥ b)", "relative_intensity": 5, "raman_active": false, "kinetic_energy": "Ca 53%, O 41%"}, {"frequency_cm-1": 241, "symmetry": "Ag", "relative_intensity": null, "raman_active": true, "kinetic_energy": "O 45%, Ca 40%"}, {"frequency_cm-1": 242, "symmetry": "Au (∥ b)", "relative_intensity": 6, "raman_active": false, "kinetic_energy": "Ca 56%, O 42%"}, {"frequency_cm-1": 245, "symmetry": "Au (∥ b)", "relative_intensity": 6, "raman_active": false, "kinetic_energy": "Ca 56%, O 31%"}, {"frequency_cm-1": 248, "symmetry": "Ag", "relative_intensity": null, "raman_active": true, "kinetic_energy": "Ca 49%, O 28%, Ta 23%"}, {"frequency_cm-1": 254, "symmetry": "Bg", "relative_intensity": null, "raman_active": true, "kinetic_energy": "Ca 60%, O 31%"}, {"frequency_cm-1": 259, "symmetry": "Au (∥ b)", "relative_intensity": 4, "raman_active": false, "kinetic_energy": "O 47%, Ca 43%"}, {"frequency_cm-1": 260, "symmetry": "Bg", "relative_intensity": null, "raman_active": true, "kinetic_energy": "O 65%, Ca 27%"}, {"frequency_cm-1": 261, "symmetry": "Ag", "relative_intensity": null, "raman_active": true, "kinetic_energy": "O 40%, Ca 35%, Ta 25%"}, {"frequency_cm-1": 261, "symmetry": "Bu (⊥ b)", "relative_intensity": 2, "raman_active": false, "kinetic_energy": "Ca 70%, O 22%"}, {"frequency_cm-1": 264, "symmetry": "Ag", "relative_intensity": null, "raman_active": true, "kinetic_energy": "Ca 67%, O 31%"}, {"frequency_cm-1": 266, "symmetry": "Au (∥ b)", "relative_intensity": 3, "raman_active": false, "kinetic_energy": "Ca 74%, O 20%"}, {"frequency_cm-1": 269, "symmetry": "Ag", "relative_intensity": null, "raman_active": true, "kinetic_energy": "O 66%, Ca 27%"}, {"frequency_cm-1": 273, "symmetry": "Au (∥ b)", "relative_intensity": 5, "raman_active": false, "kinetic_energy": "Ca 60%, O 34%"}, {"frequency_cm-1": 274, "symmetry": "Bg", "relative_intensity": null, "raman_active": true, "kinetic_energy": "O 46%, Ca 39%"}, {"frequency_cm-1": 275, "symmetry": "Bu (⊥ b)", "relative_intensity": 12, "raman_active": false, "kinetic_energy": "O 46%, Ca 32%, Ta 23%"}, {"frequency_cm-1": 278, "symmetry": "Bg", "relative_intensity": null, "raman_active": true, "kinetic_energy": "Ca 42%, O 40%, Ta 18%"}, {"frequency_cm-1": 283, "symmetry": "Au (∥ b)", "relative_intensity": 0, "raman_active": false, "kinetic_energy": "Ca 52%, O 37%"}, {"frequency_cm-1": 287, "symmetry": "Ag", "relative_intensity": null, "raman_active": true, "kinetic_energy": "O 67%, Ca 19%"}, {"frequency_cm-1": 288, "symmetry": "Bu (⊥ b)", "relative_intensity": 3, "raman_active": false, "kinetic_energy": "O 58%, Ca 38%"}, {"frequency_cm-1": 290, "symmetry": "Bu (⊥ b)", "relative_intensity": 41, "raman_active": false, "kinetic_energy": "Ca 62%, O 36%"}, {"frequency_cm-1": 294, "symmetry": "Au (∥ b)", "relative_intensity": 0, "raman_active": false, "kinetic_energy": "O 67%, Ca 30%"}, {"frequency_cm-1": 295, "symmetry": "Bu (⊥ b)", "relative_intensity": 29, "raman_active": false, "kinetic_energy": "Ca 51%, O 41%"}, {"frequency_cm-1": 296, "symmetry": "Ag", "relative_intensity": null, "raman_active": true, "kinetic_energy": "O 78%, Ca 18%"}, {"frequency_cm-1": 297, "symmetry": "Au (∥ b)", "relative_intensity": 0, "raman_active": false, "kinetic_energy": "O 63%, Ca 31%"}, {"frequency_cm-1": 299, "symmetry": "Bu (⊥ b)", "relative_intensity": 6, "raman_active": false, "kinetic_energy": "Ca 58%, O 38%"}, {"frequency_cm-1": 300, "symmetry": "Bg", "relative_intensity": null, "raman_active": true, "kinetic_energy": "O 87%"}, {"frequency_cm-1": 303, "symmetry": "Ag", "relative_intensity": null, "raman_active": true, "kinetic_energy": "O 79%"}, {"frequency_cm-1": 308, "symmetry": "Au (∥ b)", "relative_intensity": 0, "raman_active": false, "kinetic_energy": "Ca 80%"}, {"frequency_cm-1": 315, "symmetry": "Au (∥ b)", "relative_intensity": 0, "raman_active": false, "kinetic_energy": "O 57%, Ca 33%"}, {"frequency_cm-1": 315, "symmetry": "Bu (⊥ b)", "relative_intensity": 4, "raman_active": false, "kinetic_energy": "Ca 61%, O 31%"}, {"frequency_cm-1": 318, "symmetry": "Bg", "relative_intensity": null, "raman_active": true, "kinetic_energy": "O 73%, Ca 19%"}, {"frequency_cm-1": 324, "symmetry": "Au (∥ b)", "relative_intensity": 9, "raman_active": false, "kinetic_energy": "O 65%, Ca 29%"}, {"frequency_cm-1": 324, "symmetry": "Ag", "relative_intensity": null, "raman_active": true, "kinetic_energy": "O 82%"}, {"frequency_cm-1": 326, "symmetry": "Bu (⊥ b)", "relative_intensity": 7, "raman_active": false, "kinetic_energy": "O 49%, Ca 43%"}, {"frequency_cm-1": 327, "symmetry": "Bg", "relative_intensity": null, "raman_active": true, "kinetic_energy": "O 84%"}, {"frequency_cm-1": 327, "symmetry": "Ag", "relative_intensity": null, "raman_active": true, "kinetic_energy": "O 91%"}, {"frequency_cm-1": 328, "symmetry": "Bu (⊥ b)", "relative_intensity": 9, "raman_active": false, "kinetic_energy": "Ca 51%, O 47%"}, {"frequency_cm-1": 332, "symmetry": "Au (∥ b)", "relative_intensity": 9, "raman_active": false, "kinetic_energy": "O 49%, Ca 45%"}, {"frequency_cm-1": 336, "symmetry": "Bu (⊥ b)", "relative_intensity": 45, "raman_active": false, "kinetic_energy": "O 61%, Ca 29%"}, {"frequency_cm-1": 340, "symmetry": "Ag", "relative_intensity": null, "raman_active": true, "kinetic_energy": "O 88%"}, {"frequency_cm-1": 347, "symmetry": "Au (∥ b)", "relative_intensity": 87, "raman_active": false, "kinetic_energy": "O 60%, Ca 35%"}, {"frequency_cm-1": 349, "symmetry": "Bg", "relative_intensity": null, "raman_active": true, "kinetic_energy": "O 79%"}, {"frequency_cm-1": 354, "symmetry": "Bu (⊥ b)", "relative_intensity": 65, "raman_active": false, "kinetic_energy": "O 71%, Ca 22%"}, {"frequency_cm-1": 361, "symmetry": "Au (∥ b)", "relative_intensity": 2, "raman_active": false, "kinetic_energy": "O 56%, Ca 34%"}, {"frequency_cm-1": 368, "symmetry": "Bg", "relative_intensity": null, "raman_active": true, "kinetic_energy": "O 87%"}, {"frequency_cm-1": 378, "symmetry": "Au (∥ b)", "relative_intensity": 8, "raman_active": false, "kinetic_energy": "O 82%, Ca 17%"}, {"frequency_cm-1": 379, "symmetry": "Bg", "relative_intensity": null, "raman_active": true, "kinetic_energy": "O 91%"}, {"frequency_cm-1": 381, "symmetry": "Ag", "relative_intensity": null, "raman_active": true, "kinetic_energy": "O 97%"}, {"frequency_cm-1": 386, "symmetry": "Ag", "relative_intensity": null, "raman_active": true, "kinetic_energy": "O 94%"}, {"frequency_cm-1": 386, "symmetry": "Au (∥ b)", "relative_intensity": 2, "raman_active": false, "kinetic_energy": "O 89%"}, {"frequency_cm-1": 394, "symmetry": "Bu (⊥ b)", "relative_intensity": 5, "raman_active": false, "kinetic_energy": "O 85%"}, {"frequency_cm-1": 400, "symmetry": "Ag", "relative_intensity": null, "raman_active": true, "kinetic_energy": "O 94%"}, {"frequency_cm-1": 404, "symmetry": "Bu (⊥ b)", "relative_intensity": 7, "raman_active": false, "kinetic_energy": "O 76%"}, {"frequency_cm-1": 405, "symmetry": "Ag", "relative_intensity": null, "raman_active": true, "kinetic_energy": "O 89%"}, {"frequency_cm-1": 408, "symmetry": "Au (∥ b)", "relative_intensity": 1, "raman_active": false, "kinetic_energy": "O 90%"}, {"frequency_cm-1": 411, "symmetry": "Bg", "relative_intensity": null, "raman_active": true, "kinetic_energy": "O 96%"}, {"frequency_cm-1": 418, "symmetry": "Bu (⊥ b)", "relative_intensity": 2, "raman_active": false, "kinetic_energy": "O 92%"}, {"frequency_cm-1": 421, "symmetry": "Bg", "relative_intensity": null, "raman_active": true, "kinetic_energy": "O 95%"}, {"frequency_cm-1": 421, "symmetry": "Au (∥ b)", "relative_intensity": 3, "raman_active": false, "kinetic_energy": "O 87%"}, {"frequency_cm-1": 429, "symmetry": "Bu (⊥ b)", "relative_intensity": 0, "raman_active": false, "kinetic_energy": "O 91%"}, {"frequency_cm-1": 438, "symmetry": "Bg", "relative_intensity": null, "raman_active": true, "kinetic_energy": "O 93%"}, {"frequency_cm-1": 445, "symmetry": "Bu (⊥ b)", "relative_intensity": 5, "raman_active": false, "kinetic_energy": "O 95%"}, {"frequency_cm-1": 450, "symmetry": "Bg", "relative_intensity": null, "raman_active": true, "kinetic_energy": "O 97%"}, {"frequency_cm-1": 450, "symmetry": "Ag", "relative_intensity": null, "raman_active": true, "kinetic_energy": "O 93%"}, {"frequency_cm-1": 452, "symmetry": "Bg", "relative_intensity": null, "raman_active": true, "kinetic_energy": "O 95%"}, {"frequency_cm-1": 453, "symmetry": "Au (∥ b)", "relative_intensity": 1, "raman_active": false, "kinetic_energy": "O 95%"}, {"frequency_cm-1": 454, "symmetry": "Ag", "relative_intensity": null, "raman_active": true, "kinetic_energy": "O 98%"}, {"frequency_cm-1": 462, "symmetry": "Bu (⊥ b)", "relative_intensity": 4, "raman_active": false, "kinetic_energy": "O 85%"}, {"frequency_cm-1": 464, "symmetry": "Ag", "relative_intensity": null, "raman_active": true, "kinetic_energy": "O 96%"}, {"frequency_cm-1": 465, "symmetry": "Bg", "relative_intensity": null, "raman_active": true, "kinetic_energy": "O 98%"}, {"frequency_cm-1": 471, "symmetry": "Au (∥ b)", "relative_intensity": 0, "raman_active": false, "kinetic_energy": "O 87%"}, {"frequency_cm-1": 473, "symmetry": "Bu (⊥ b)", "relative_intensity": 4, "raman_active": false, "kinetic_energy": "O 96%"}, {"frequency_cm-1": 478, "symmetry": "Au (∥ b)", "relative_intensity": 0, "raman_active": false, "kinetic_energy": "O 89%"}, {"frequency_cm-1": 480, "symmetry": "Bu (⊥ b)", "relative_intensity": 2, "raman_active": false, "kinetic_energy": "O 96%"}, {"frequency_cm-1": 482, "symmetry": "Bg", "relative_intensity": null, "raman_active": true, "kinetic_energy": "O 99%"}, {"frequency_cm-1": 504, "symmetry": "Ag", "relative_intensity": null, "raman_active": true, "kinetic_energy": "O 99%", "motion": "stretches Ta–O"}, {"frequency_cm-1": 506, "symmetry": "Au (∥ b)", "relative_intensity": 2, "raman_active": false, "kinetic_energy": "O 96%", "motion": "stretches Ta–O"}, {"frequency_cm-1": 508, "symmetry": "Bu (⊥ b)", "relative_intensity": 42, "raman_active": false, "kinetic_energy": "O 99%", "motion": "stretches Ta–O"}, {"frequency_cm-1": 509, "symmetry": "Bg", "relative_intensity": null, "raman_active": true, "kinetic_energy": "O 100%", "motion": "stretches Ta–O"}, {"frequency_cm-1": 520, "symmetry": "Ag", "relative_intensity": null, "raman_active": true, "kinetic_energy": "O 99%", "motion": "stretches Ta–O"}, {"frequency_cm-1": 520, "symmetry": "Au (∥ b)", "relative_intensity": 4, "raman_active": false, "kinetic_energy": "O 99%", "motion": "stretches Ta–O"}, {"frequency_cm-1": 527, "symmetry": "Bg", "relative_intensity": null, "raman_active": true, "kinetic_energy": "O 98%", "motion": "stretches Ta–O"}, {"frequency_cm-1": 529, "symmetry": "Bu (⊥ b)", "relative_intensity": 20, "raman_active": false, "kinetic_energy": "O 95%", "motion": "stretches Ta–O"}, {"frequency_cm-1": 531, "symmetry": "Ag", "relative_intensity": null, "raman_active": true, "kinetic_energy": "O 99%", "motion": "stretches Ta–O"}, {"frequency_cm-1": 533, "symmetry": "Au (∥ b)", "relative_intensity": 25, "raman_active": false, "kinetic_energy": "O 98%", "motion": "stretches Ta–O"}, {"frequency_cm-1": 548, "symmetry": "Bu (⊥ b)", "relative_intensity": 100, "raman_active": false, "kinetic_energy": "O 95%", "motion": "stretches Ta–O"}, {"frequency_cm-1": 607, "symmetry": "Au (∥ b)", "relative_intensity": 22, "raman_active": false, "kinetic_energy": "O 96%", "motion": "stretches Ta–O"}, {"frequency_cm-1": 610, "symmetry": "Ag", "relative_intensity": null, "raman_active": true, "kinetic_energy": "O 96%", "motion": "stretches Ta–O"}, {"frequency_cm-1": 612, "symmetry": "Bu (⊥ b)", "relative_intensity": 21, "raman_active": false, "kinetic_energy": "O 96%", "motion": "stretches Ta–O"}, {"frequency_cm-1": 613, "symmetry": "Bg", "relative_intensity": null, "raman_active": true, "kinetic_energy": "O 96%", "motion": "stretches Ta–O"}, {"frequency_cm-1": 616, "symmetry": "Bu (⊥ b)", "relative_intensity": 32, "raman_active": false, "kinetic_energy": "O 96%", "motion": "stretches Ta–O"}, {"frequency_cm-1": 618, "symmetry": "Bg", "relative_intensity": null, "raman_active": true, "kinetic_energy": "O 97%", "motion": "stretches Ta–O"}, {"frequency_cm-1": 625, "symmetry": "Ag", "relative_intensity": null, "raman_active": true, "kinetic_energy": "O 97%", "motion": "stretches Ta–O"}, {"frequency_cm-1": 628, "symmetry": "Au (∥ b)", "relative_intensity": 2, "raman_active": false, "kinetic_energy": "O 95%", "motion": "stretches Ta–O"}, {"frequency_cm-1": 630, "symmetry": "Au (∥ b)", "relative_intensity": 46, "raman_active": false, "kinetic_energy": "O 96%", "motion": "stretches Ta–O"}, {"frequency_cm-1": 632, "symmetry": "Bu (⊥ b)", "relative_intensity": 23, "raman_active": false, "kinetic_energy": "O 95%", "motion": "stretches Ta–O"}, {"frequency_cm-1": 633, "symmetry": "Bg", "relative_intensity": null, "raman_active": true, "kinetic_energy": "O 96%", "motion": "stretches Ta–O"}, {"frequency_cm-1": 637, "symmetry": "Ag", "relative_intensity": null, "raman_active": true, "kinetic_energy": "O 96%", "motion": "stretches Ta–O"}, {"frequency_cm-1": 650, "symmetry": "Bu (⊥ b)", "relative_intensity": 4, "raman_active": false, "kinetic_energy": "O 94%", "motion": "stretches Ta–O"}, {"frequency_cm-1": 650, "symmetry": "Au (∥ b)", "relative_intensity": 4, "raman_active": false, "kinetic_energy": "O 95%", "motion": "stretches Ta–O"}, {"frequency_cm-1": 705, "symmetry": "Bg", "relative_intensity": null, "raman_active": true, "kinetic_energy": "O 89%", "motion": "stretches Ta–O"}, {"frequency_cm-1": 722, "symmetry": "Ag", "relative_intensity": null, "raman_active": true, "kinetic_energy": "O 95%", "motion": "stretches Ta–O"}, {"frequency_cm-1": 732, "symmetry": "Bg", "relative_intensity": null, "raman_active": true, "kinetic_energy": "O 93%", "motion": "stretches Ta–O"}, {"frequency_cm-1": 790, "symmetry": "Ag", "relative_intensity": null, "raman_active": true, "kinetic_energy": "O 97%", "motion": "stretches Ta–O"}, {"frequency_cm-1": 791, "symmetry": "Au (∥ b)", "relative_intensity": 0, "raman_active": false, "kinetic_energy": "O 96%", "motion": "stretches Ta–O"}, {"frequency_cm-1": 798, "symmetry": "Ag", "relative_intensity": null, "raman_active": true, "kinetic_energy": "O 97%", "motion": "stretches Ta–O"}, {"frequency_cm-1": 800, "symmetry": "Au (∥ b)", "relative_intensity": 0, "raman_active": false, "kinetic_energy": "O 94%", "motion": "stretches Ta–O"}, {"frequency_cm-1": 801, "symmetry": "Bg", "relative_intensity": null, "raman_active": true, "kinetic_energy": "O 99%", "motion": "stretches Ta–O"}, {"frequency_cm-1": 801, "symmetry": "Bu (⊥ b)", "relative_intensity": 1, "raman_active": false, "kinetic_energy": "O 98%", "motion": "stretches Ta–O"}, {"frequency_cm-1": 806, "symmetry": "Bu (⊥ b)", "relative_intensity": 6, "raman_active": false, "kinetic_energy": "O 99%", "motion": "stretches Ta–O"}, {"frequency_cm-1": 814, "symmetry": "Bg", "relative_intensity": null, "raman_active": true, "kinetic_energy": "O 99%", "motion": "stretches Ta–O"}]}, "ground_state": {"method": "r²SCAN", "program": "dft", "energy_above_hull_meV_per_atom": 0, "magnetic_order": "none"}, "notes_on_the_results": {"notes": ["The second strongest line, at 347 cm⁻¹, is 87% as strong as the strongest, so a small error could make them change places.", "The Born charges, as means over directions and each element's atoms, are 2.52 for Ca, 6.27 for Ta and −2.51 for O. A line's dipole needn't follow from the mean Born charges, since their principal values run from 1.84 to 3.19 for Ca and from −4.60 to −1.56 for O."]}, "run_times": {"this_property": ["r²SCAN DFPT Γ-point phonons, permittivity and Born charges with their ground state (60 atoms, 16 k-points, further k-points of its own for the field's response): 6.3 min on 16 vCPUs (AMD EPYC)."]}}